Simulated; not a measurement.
{"formula": "K2RaMnV2O8", "space_group": "P-3m1", "property": "magnetocrystalline anisotropy and orbital moments", "method": {"name": "r²SCAN with spin–orbit coupling, in the projected form, by second variation", "program": "dft", "known_error": "On insulators with first-row d³ or high-spin d⁵ ions in our tests, it missed the measured anisotropy by up to 0.35 meV per magnetic atom. On eight of those in the DFT code, second variation missed by up to 0.13 meV, which was half of that crystal's measured value, and gave the wrong sign for one with a tiny anisotropy. r²SCAN has no unique form for spins that can tilt. On 60 random magnets with small cells, in the DFT code but with older PAW data and coarser k-meshes, the spin–orbit part in its multicollinear form, which we trust less, differed from the projected form's by a median of 21%, and had the other sign for 6. In the projected form, second variation came within 10% of self-consistent runs for 56 of the 58 of those that had both."}, "notes": ["These values belong to the calculated collinear order, which may well not be the real one, and another order would have others.", "The anisotropy is for 0 K, and includes the dipolar energy.", "The remaining notes are on the crystal's structure and ground state.", "Nearly all the compounds of Ra from which the hull is built are copies of like elements' compounds, so a missing competing phase is likelier than usual.", "In our tests on oxides of divalent Mn or Ni, the gap in r²SCAN with a U was mostly too narrow, by up to 1.8 eV.", "r²SCAN+U can choose the wrong magnetic order, or give one to a crystal that really has none."], "caution": "Some of these results are doubtful; see the notes after them.", "values": {"anisotropy_constant_MJ_per_m3": -0.012, "anisotropy_energy_meV_per_magnetic_atom": -0.016, "easy_plane_at_right_angles_to": "c", "direction_is_clear_of_the_known_error": false, "spin_magnetisation_T": 0.27}, "structure": {"cell": {"a": 5.736, "c": 7.456}, "sites": [["K", "2d", "1/3", "2/3", 0.3396], ["Ra", "1a", 0, 0, 0], ["Mn", "1b", 0, 0, 0.5], ["V", "2d", "1/3", "2/3", 0.7633], ["O", "2d", "1/3", "2/3", 0.9886], ["O", "6i", 0.1706, 0.8294, 0.6827]], "relaxed_in": "r²SCAN+U (U = 1.7 eV on Mn and 1 eV on V)", "starting_structure": "a guess, made by putting other elements into another crystal's structure, with its cell estimated from like compounds, by learned potentials and a fit to DFT's volumes"}, "ground_state": {"method": "r²SCAN+U", "program": "dft", "energy_above_hull_meV_per_atom": 0, "magnetic_order": "ferromagnetic", "kind_of_order_is_decided_in_this_method": false}, "notes_on_the_results": {"notes": ["Spin–orbit coupling is added to the collinear state by second variation. In r²SCAN the spin moments within atomic spheres are Mn 4.18, V 0.08 μB. This calculation leaves out the U, so its moments and gap differ from the ground state's. Without spin–orbit coupling, and on a rough k-mesh, the gap is about 2.4 eV.", "The spins come out lying in the plane at right angles to c. Along c they cost 0.0164 meV per magnetic atom more, so K = −0.0124 MJ/m³. K is less than semilocal functionals usually miss by in an insulator, so which direction is easier isn't settled.", "In meV per magnetic atom, the energy along a less that along c is made of −0.0016 from spin–orbit coupling in second variation and −0.0148 from the dipolar fields between the atoms (without a sample's shape). Half the change in each element's spin–orbit energy is K +0.0001, Ra +0.0101, Mn +0.0032, V −0.0147, O −0.0008. That splits what two elements cause together equally between them, and would add up to the first part if second order were exact.", "Orbital moments projected on orthogonalised (Löwdin) atomic orbitals are all under 0.002 μB.", "The anisotropy field 2|K|/M would be 0.114 T, but no field, magnetic hardness or energy product is given as a value, since K's sign isn't settled.", "The elements' parts nearly cancel, so second variation may be far off a self-consistent result.", "The dipolar part is summed over the spin density of the run without spin–orbit coupling. It leaves out each atom's field on itself, taking an atom to be all the points that lie nearest to it. With touching spheres as the atoms, it would be −0.0206 meV per magnetic atom, in place of −0.0148.", "In its projected form, r²SCAN sees the spin density only along the direction that is being tested, so a tilt of the spins away from that direction has no exchange field.", "The finest k-mesh has 384 points, with a smearing of 0.05 eV. The directions are compared by their free energies at that smearing. The PAW data and the cutoff, of 594 eV, are the defaults of the DFT code.", "The remaining notes are on the crystal's structure and ground state.", "The magnetic order is undecided, since the lowest states are too close to rank with confidence.", "The gap depends on the order: in r²SCAN+U and on the same k-points, another state, with opposed spins and no net moment, has a gap that is 0.05 eV wider."]}, "run_times": {"this_property": ["r²SCAN single point (14 atoms, 48 k-points, spin-polarised): 17 s on 4 vCPUs (Intel Xeon).", "NumPy and SciPy, dipolar sum over the spin density: 16 s on 4 vCPUs (Intel Xeon).", "r²SCAN single point with force-theorem magnetic anisotropy, continued from the converged state (14 atoms, 48 k-points, 384-point k-mesh for the non-self-consistent bands, spin-polarised): 1.9 min on 4 vCPUs (Intel Xeon).", "Together these used 10 vCPU-minutes."]}}